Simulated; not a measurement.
{"formula": "CaTc2O8", "space_group": "P-3m1", "property": "orbital make-up of the electronic states", "method": {"name": "r²SCAN+rVV10, with Löwdin's projections of the states", "program": "our DFT code", "known_error": "In our tests on 61 crystals, our DFT code and VASP agreed within 0.05 eV on a centre and 1 point on a share nine times in ten, but another choice of orbitals often changes a share by 10 to 60% of itself, and typically moves a centre by 0.1 eV, or by 0.3 for an early metal's d and 0.7 for a metal's p."}, "notes": ["Our DFT code projects the states on free atoms' orbitals, made orthogonal by Löwdin's method, and our own script averages over energy, so counts and shares are approximate.", "A shell's centre is the mean energy of the middle 80% of its filled states, over all its element's atoms, and its marks are the means around their 10% and 90% points. Its count includes its share of the bonds, so a formally empty shell has one too.", "What a shell has below the lowest energy that is counted, as in the 2s bands of N, O and F, is left out, so its count can be short.", "Energies are from the valence-band top, and states are counted down to −12 eV. A shell may have gaps between its marks, so its centre is a mean and needn't be a level. Weight in a distant band can pull a mark far out, and the centre too.", "The shares of the highest filled and the lowest empty state are means over any states that are degenerate with them. Those within 0.3 eV can differ, since a flatter band nearby can outweigh that state.", "The rest of the states lies in shells that aren't named, such as most elements' outer s, or in no orbital, as between the atoms. Most metals' empty p shells aren't projected on, so their neighbours' counts and shares take in part of that weight.", "The empty d shell of Ca is projected on for the shares, and not for the counts.", "The d shell of Ca is wide enough to take in part of the neighbours' states, so its weight in the filled states can be too high.", "The remaining notes are on the crystal's structure and ground state.", "The gap in r²SCAN+rVV10 is typically 20 to 30% too narrow, by our tests."], "caution": "The crystal's structure or ground state is in some doubt; see the notes after the results.", "values": {"filled_shells": {"Tc 4d": {"electrons_per_atom": 4.2, "centre_eV": -4.09, "lower_mark_eV": -4.6, "upper_mark_eV": -3.6}, "O 2p": {"electrons_per_atom": 4.7, "centre_eV": -1.68, "lower_mark_eV": -4.3, "upper_mark_eV": -0.2}}, "shares_within_0.3_eV_of_the_valence_band_top_percent": {"O 2p": 98, "the rest": 1}, "shares_within_0.3_eV_of_the_conduction_band_bottom_percent": {"Tc 4d": 49, "O 2p": 42, "Ca 3d": 5, "the rest": 3}, "shares_of_the_highest_filled_state_percent": {"O 2p": 99, "the rest": 1}, "shares_of_the_lowest_empty_state_percent": {"Tc 4d": 50, "O 2p": 38, "Ca 3d": 9, "the rest": 3}}, "structure": {"cell": {"a": 6.28, "c": 4.939}, "sites": [["Ca", "1a", 0, 0, 0], ["Tc", "2d", "1/3", "2/3", 0.3505], ["O", "2d", "1/3", "2/3", 0.6928], ["O", "6i", 0.183, 0.817, 0.2438]], "relaxed_in": "r²SCAN+rVV10", "starting_structure": "a calculated one from the Open Quantum Materials Database"}, "ground_state": {"method": "r²SCAN+rVV10", "program": "our DFT code", "energy_above_hull_meV_per_atom": 11, "magnetic_order": "none"}, "notes_on_the_results": {"notes": ["The remaining notes are on the crystal's structure and ground state.", "The crystal's relaxation began in space group P-3 with 11 atoms in the primitive cell, and ended within 0.03 Å of the higher symmetry of space group P-3m1.", "The crystal lies 11 meV per atom above another structure of this formula, one built by analogy with a form of SrTc₂O₈, in space group R-3."]}, "run_times": {"this_property": ["Our DFT code, r²SCAN+rVV10 single point with density of states, 2 runs (11 atoms, 5×5×5 k-mesh, 1,100-point k-mesh for the density of states): 15 to 17 s each on 16 vCPUs (Intel Xeon).", "Of these, the runs added for the analysis of the shells (methods run: r²SCAN+rVV10) used 4.0 vCPU-minutes.", "Of these, the runs added for the analysis of the band edges (methods run: r²SCAN+rVV10) used 4.5 vCPU-minutes.", "A calculation may also rest on runs that weren't added for it."]}}